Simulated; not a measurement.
{"film": "amorphous Ga₂O₃", "defect": "an oxygen vacancy", "method": "Plane-wave PAW DFT in VASP 6.6.1, with the potentials In_d, Ga_d_GW, Zn, O and H, at 450 eV, in a periodic amorphous cell of about 72 metal atoms, made self-consistent at the one k-point (¼, ¼, ¼). Each run begins with a rough one in PBEsol, which in a charged cell gives a BRMIX warning, as it starts from neutral atoms. Every run is a single point at a structure that r²SCAN relaxed in our DFT code, in a cell that a learned potential had quenched. A defect's structure is a minimum from a search about one site. It needn't be the lowest there, nor its charge the stable one. The cell has one defect for about 100 O, and a uniform background cancels any charge. Its O are matched to the perfect film's by the least movement, which also names any vacant site, and a distance from the defect is from the nearest of that site and its H. The O K edge is the absorption of X-rays by one O's 1s electron, in the dipole approximation, as the mean of three polarisations. The cell is made self-consistent, without spin, with a whole 1s electron or half of one taken from that O and from the cell, in the meta-GGA r²SCAN or LAK. With that density held, the empty levels are found at four special k-points. A line's energy is its level, plus the cost in total energy of the whole hole in the same functional, plus one constant for each method, which puts crystalline ZnO's highest peak at 537.6 eV, the median of seven published spectra, which span 1.1 eV. Lines are Gaussians, 1 eV wide at half height, and there are no vibrations or excitations of a second electron. Everything is for 528 to 548 eV. The edge is where the cross-section first reaches 0.25 Mb, the mean energy is weighted by it, and a peak is a maximum that stands out by 3% of the highest. An initial-state shift is the depth of r²SCAN's 1s level with no hole, less the mean in the perfect cell. For that, the levels of the half of the atoms that lie furthest from the defect are aligned with the perfect cell's. The O is the hydroxyl's, or at a vacancy the one within 4 Å whose level the vacancy changes most, up or down. It's compared with the O at the same site of the perfect film. A film's spectrum would be the mean over all its O. In, Ga and Zn count as bonded to O within 2.65, 2.35 and 2.5 Å, and to H within 2.45, 2.2 and 2.25, and H to O within 1.3.", "film's_making": "The film is modelled by 8 cubic, periodic and stoichiometric cells of 180 atoms, with no surface and no hydrogen of their own. A learned potential cooled each from a melt, at 10 K/ps from 1,900 to 700 K, at no pressure. r²SCAN relaxed the cells to zero pressure, though a cube keeps a shear stress of about 1 GPa, and aged them: it put a vacancy (neutral, and +2) or a proton at each O, or a hydride beside each metal atom, relaxed, undid that and relaxed again, and kept any form that was over 0.04 eV lower with no O–O or metal–metal bond. A wider search can still find lower ones. A sputtered or ALD film isn't made so, and its structure may differ.", "known_errors": "At three sites in r²SCAN with a whole hole, a 3×3×3 mesh in place of the four k-points changed the cross-section by 1% on average, and moved the edge and peaks by at most 0.1 eV, though a faint peak can come or go. No larger cell was tried, and no second code has repeated a spectrum.", "lab_check": "Six measured peaks of crystalline β-Ga₂O₃, In₂O₃ and Mg(OH)₂ were compared with our nearest ones. On the scale that we had fixed beforehand, from the highest peaks of ZnO and MgO, r²SCAN's with a whole hole were 1.0 eV off on average, or 30% of the peaks' spacing, which misses our bar of 15%. That matched different peaks of MgO, so after seeing the spectra we set the scale here on ZnO alone. On it the miss is 0.5 eV (15%) with a whole hole in either functional, which is no fresh test. Half a hole does as well on the oxides, but gives no separate first peak in the hydroxide. The heights weren't checked, and we found no measured spectrum of a film like these or of a defect.", "series": "O K edges: oxygen vacancies in amorphous Ga₂O₃", "cell": {"name": "cell 6, site 112", "atoms_with_no_defect": "Ga72 O108", "side_Å": 12.91, "film's_density_g/cm³": 5.26}, "charge": "0", "metals_about_the_vacant_site_in_the_perfect_film": "Ga3", "atoms_within_4_Å_of_the_defect_or_described_below,_by_their_numbers_in_this_cell,_xyz_in_Å": "the vacant site: 0.00 0.00 0.00; Ga 4: -0.56 0.38 1.19; Ga 10: -0.85 -0.74 -1.06; Ga 16: 1.78 -1.43 -0.11; O 84: 0.63 -2.01 -1.35; O 128: -0.01 0.10 -2.62; O 129: 1.90 -1.04 1.65; O 177: 0.67 1.29 2.31; O 104: -2.10 1.48 1.20; O 73: -2.49 0.17 -1.52; O 109: -1.15 -1.00 2.52; O 105: 2.77 -0.32 -1.21; O 91: -1.86 -2.44 -1.02; Ga 33: -3.21 0.59 0.09; Ga 6: 1.82 0.03 -2.79; Ga 20: 2.43 0.66 2.19; O 112: 2.32 2.61 -1.17; O 85: -0.01 2.87 -2.36; O 141: -3.48 -1.12 0.82; O 149: -0.51 3.64 0.86; Ga 24: -0.81 1.59 -3.36; Ga 51: 0.07 -2.21 3.16; Ga 39: -0.58 -3.43 -1.96", "O": "atom 109", "is": "the most changed O within 4 Å", "neighbours_(and_how_many_O_each_metal_has)": "Ga at 1.84 Å (4 O), Ga at 1.91 Å (4 O), Ga at 2.01 Å (3 O)", "from_the_defect_Å": 2.95, "in_the_perfect_film": "Ga at 1.79 Å (4 O), Ga at 1.84 Å (4 O)", "moved_from_there_Å": 0.12, "initial-state_shift_in_r²SCAN_eV": 0.56, "of_which_the_change_from_the_perfect_film_eV": 1.02, "absorption_in_the_perfect_film": {"cross-section_in_Mb_at_every_0.5_eV_from_528_eV": {"r²SCAN, whole hole": "0.00 0.00 0.00 0.00 0.00 0.01 0.05 0.17 0.32 0.54 0.85 0.99 0.96 0.95 0.91 0.86 0.79 0.74 0.73 0.68 0.62 0.59 0.58 0.56 0.51 0.51 0.53 0.48 0.41 0.39 0.38 0.33 0.30 0.28 0.26 0.26 0.27 0.28 0.31 0.36 0.41", "r²SCAN, half a hole": "0.00 0.00 0.00 0.00 0.00 0.01 0.04 0.11 0.22 0.42 0.66 0.82 0.92 0.98 1.03 1.03 0.92 0.90 0.93 0.86 0.80 0.80 0.85 0.78 0.67 0.68 0.68 0.58 0.52 0.51 0.47 0.41 0.36 0.32 0.30 0.30 0.31 0.32 0.35 0.40 0.42", "LAK, whole hole": "0.00 0.00 0.00 0.00 0.00 0.01 0.07 0.19 0.32 0.54 0.83 0.98 0.98 0.97 0.91 0.84 0.74 0.69 0.70 0.65 0.59 0.56 0.57 0.55 0.50 0.51 0.53 0.48 0.41 0.38 0.36 0.33 0.30 0.26 0.25 0.26 0.27 0.29 0.31 0.36 0.40"}, "peaks_in_eV_(and_Mb)": {"r²SCAN, whole hole": "533.5 (1.00)", "r²SCAN, half a hole": "535.2 (1.05), 536.9 (0.93), 539.0 (0.85)", "LAK, whole hole": "533.7 (0.98), 540.9 (0.53)"}, "edge_eV": {"r²SCAN, whole hole": 531.79, "r²SCAN, half a hole": 532.09, "LAK, whole hole": 531.74}, "mean_energy_eV": {"r²SCAN, whole hole": 538.21, "r²SCAN, half a hole": 538.61, "LAK, whole hole": 538.18}}, "absorption_with_the_defect": {"cross-section_in_Mb_at_every_0.5_eV_from_528_eV": {"r²SCAN, whole hole": "0.00 0.00 0.00 0.00 0.00 0.00 0.00 0.01 0.09 0.26 0.36 0.55 0.87 1.14 1.26 1.29 1.25 1.03 0.81 0.67 0.68 0.72 0.63 0.55 0.61 0.66 0.62 0.55 0.46 0.40 0.38 0.30 0.21 0.21 0.24 0.24 0.24 0.27 0.31 0.30 0.30", "r²SCAN, half a hole": "0.00 0.00 0.00 0.00 0.00 0.00 0.00 0.02 0.08 0.18 0.30 0.46 0.65 0.85 1.07 1.34 1.50 1.30 0.94 0.86 0.97 0.93 0.80 0.78 0.88 0.92 0.88 0.74 0.60 0.56 0.47 0.32 0.28 0.30 0.29 0.27 0.29 0.33 0.33 0.32 0.36", "LAK, whole hole": "0.00 0.00 0.00 0.00 0.00 0.00 0.00 0.02 0.13 0.28 0.36 0.56 0.87 1.15 1.25 1.26 1.22 1.02 0.76 0.59 0.60 0.66 0.61 0.54 0.60 0.64 0.61 0.55 0.45 0.39 0.37 0.30 0.21 0.21 0.23 0.23 0.24 0.27 0.31 0.30 0.30"}, "peaks_in_eV_(and_Mb)": {"r²SCAN, whole hole": "535.6 (1.30), 538.4 (0.72), 540.4 (0.66)", "r²SCAN, half a hole": "536.0 (1.50), 538.1 (0.98), 540.4 (0.92)", "LAK, whole hole": "535.6 (1.26), 538.6 (0.66), 540.5 (0.64)"}, "edge_eV": {"r²SCAN, whole hole": 532.48, "r²SCAN, half a hole": 532.83, "LAK, whole hole": 532.37}, "mean_energy_eV": {"r²SCAN, whole hole": 538.4, "r²SCAN, half a hole": 538.85, "LAK, whole hole": 538.37}}, "change_from_the_perfect_film_eV": {"edge": {"r²SCAN, whole hole": 0.69, "r²SCAN, half a hole": 0.74, "LAK, whole hole": 0.64}, "mean energy": {"r²SCAN, whole hole": 0.19, "r²SCAN, half a hole": 0.24, "LAK, whole hole": 0.19}}, "run_times": ["r²SCAN ground state, with core levels and field gradients, in VASP, 2 runs (179 to 180 atoms): 595 to 647 s each on 16 vCPUs (AMD EPYC).", "r²SCAN single point with a core hole, and its absorption at that density, in VASP, 2 runs (179 to 180 atoms): 2,104 to 2,777 s each on 16 vCPUs (AMD EPYC, Intel Xeon).", "r²SCAN single point with half a core hole, and its absorption at that density, in VASP, 2 runs (179 to 180 atoms): 1,833 to 3,002 s each on 16 vCPUs (AMD EPYC).", "LAK single point with a core hole, and its absorption at that density, in VASP, 2 runs (179 to 180 atoms): 2,358 to 2,748 s each on 16 vCPUs (AMD EPYC, Intel Xeon).", "LAK ground state, with core levels and field gradients, in VASP, 2 runs (179 to 180 atoms): 567 to 741 s each on 16 vCPUs (Intel Xeon)."]}